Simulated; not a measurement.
{"material": "amorphous SiO₂/largely crystalline HfO₂ with an oxide layer of 75% Al and 25% Gd", "family": "dipole layers between amorphous silica and largely crystalline hafnia", "design": {"dopant": "Al", "codopant": "Gd", "share": 25}, "added_cations_1e14_per_cm2": {"Al": 5.44, "Gd": 1.81}, "method": "Learned potentials made this structure. NEP89 quenched the two films, and PET-MAD relaxed them, and then, with every mass set to 25 u, melted the middle of the stack at 5000 K, held it at 3200 K for 4.5 ps, cooled it to 1400 K in 9 ps and then to 100 K, and relaxed it. r²SCAN in VASP at 420 eV (PAW, Γ point, dipole correction) then relaxed it for up to 12 steps, towards 0.12 eV/Å. Atoms tagged 0 stayed where the potentials put them, and those tagged 2 moved as one body. A threshold shift is the vacuum step of a blank, which is the same stack with a layer of HfO₂, less this stack's. The learned potential is poor for open 4f shells, so it melted Y in place of Gd, and only the DFT relaxation tells the two apart. There Gd is trivalent, with its 4f electrons held in the core, so their levels are left out of the gap. Our DFT code has no PAW file of Eu, Gd or Yb with 4f in the core, so VASP calculated these cells. The undoped ones are our DFT code's.", "check_against_measurements": "This method missed its check: for six elements, differences between mean shifts were 0.32 V off, where 0.25 was allowed and predicting no change gives 0.44. That supports a large change's direction, and not its size. The other quantities are unchecked. Measured with Al alone, in other stacks: +40 mV for each 10¹⁴/cm² (Suarez-Segovia et al., IEEE Electron Device Letters), and +0.12 V for 0.56 nm of its oxide (Zheng et al., IEEE Transactions on Electron Devices, 2022). Measured with Gd alone, in other stacks: about −0.35 V from a cap of unknown dose, though +0.11 V without the gate's silicon overlayer (Caraveo-Frescas et al., Applied Physics Letters, 2012).", "limits": "There is no silicon channel, gate metal or fixed charge, and the layer was put at the interface by hand. The potentials have no explicit long-range electrostatics. PET-MAD's energies favour large dipoles more than r²SCAN's do, so it probably exaggerates differences between layers. The slab's free faces can set its gap. The melt's height is fixed by an assumed volume for each oxide, which the added thickness mostly repeats.", "note": "This is one small glass. Its step scatters from glass to glass by 0.6 to 1.2 V, depending on the layer, so only the mean of many is a prediction. A state's shares are of its weight inside VASP's PAW spheres, and another division would give other shares.", "zero_of_the_shifts": "The blank only adds HfO₂ to HfO₂, which should shift nothing, yet its vacuum step lies 0.26 ± 0.05 V from that of the stack with no layer, for an unknown cause. So the zero of these shifts is unsure by about that much, and those from the blank were mostly more negative than the measured ones. This layer's mean shift is negative from the blank and positive from the stack with no layer, so the calculation doesn't show which way it moves a threshold.", "threshold_shift_of_all_cells_V": {"mean": -0.094, "standard_error": 0.076, "cells": 127, "mean_from_the_stack_with_no_layer": 0.171}, "r2SCAN": {"vacuum_step_hafnia_less_silica_eV": -3.133, "slab_gap_eV": 2.319, "highest_filled_state_shares": {"O": 0.88, "Si": 0.0, "Hf": 0.0, "Gd": 0.12, "Al": 0.01}, "lowest_empty_state_shares": {"O": 0.15, "Si": 0.0, "Hf": 0.85, "Gd": 0.0, "Al": 0.0}, "threshold_shift_V": 1.545, "largest_force_left_eV_per_angstrom": 0.335, "dopants": {"Al": {"effective_coordination_number": 4.15, "oxygen_bond_angstrom": 1.812, "share_of_its_oxygens_on_Si": 0.15, "share_of_its_oxygens_on_Hf": 0.7}, "Gd": {"effective_coordination_number": 4.07, "oxygen_bond_angstrom": 2.228, "share_of_its_oxygens_on_Si": 0.33, "share_of_its_oxygens_on_Hf": 0.44}}, "Si_O_Si_bridges": 44, "oxygens_on_one_Si": 8, "O_O_bonds": 0}, "structure_from_the_learned_potentials": {"cell_angstrom": [10.5, 10.5, 29.0], "elements": "O Si O O Si O O O O O O O Si Si O O Si Si O O Si O O O O O O Si Si O Si Si O Si Si Si O Si O O O Si Si O O O O O Si Si O O Si Si O O O O O O Si O O O O Si O O O O Si O O O O Hf O O Hf O O O O O O O Hf O O O O O O Hf O O O O Hf O O O Hf Hf O O Hf Hf O O O O O O O O Hf O Hf O Hf Hf O Hf O Hf O Hf O Hf Hf O Hf O O Hf O Hf Hf O O Hf O Hf O O Gd O O O O Gd Al O Al O Al Al O O O Al Al O", "tags": "11101010001001110000010010011111101100010101111100010010000101001011001012222211221111222121212211221211112221111112122212222121211121212221121111111111111111111111", "positions_angstrom": [[2.172, 5.4, 10.08], [2.388, 6.579, 11.129], [10.274, 1.617, 10.921], [10.174, 3.996, 5.392], [6.039, 1.629, 11.998], [6.128, 1.006, 5.87], [5.734, 1.512, 10.408], [4.032, 7.667, 8.493], [0.287, 7.834, 7.708], [8.171, 8.088, 8.058], [6.07, 8.126, 12.35], [9.475, 1.37, 5.783], [5.433, 10.312, 6.764], [3.071, 4.124, 9.693], [8.68, 9.956, 11.537], [0.186, 8.768, 12.62], [9.619, 8.668, 8.458], [2.504, 10.096, 7.026], [2.319, 4.42, 5.771], [2.261, 8.677, 6.224], [0.765, 8.012, 6.164], [6.86, 7.042, 10.078], [1.303, 0.606, 6.653], [10.314, 9.224, 5.553], [8.523, 7.326, 12.064], [5.412, 8.695, 6.447], [7.575, 3.194, 5.694], [3.544, 4.53, 14.835], [4.491, 8.236, 11.966], [4.387, 4.19, 10.665], [6.994, 6.949, 11.682], [8.813, 0.975, 11.044], [10.173, 4.061, 9.964], [4.936, 7.294, 7.189], [5.101, 4.499, 12.115], [0.612, 3.052, 10.847], [6.409, 2.52, 7.996], [6.594, 1.3, 9.058], [6.242, 6.45, 7.636], [2.057, 2.876, 10.03], [8.523, 5.543, 8.616], [9.5, 8.562, 11.59], [10.264, 0.127, 6.437], [8.102, 1.186, 9.607], [0.782, 3.584, 12.325], [8.589, 3.007, 14.667], [6.389, 5.512, 12.101], [9.546, 10.348, 16.114], [9.132, 2.937, 6.101], [0.816, 5.0, 6.024], [6.099, 10.469, 8.247], [2.043, 7.934, 10.288], [6.217, 2.586, 6.371], [9.75, 4.507, 8.49], [1.646, 6.5, 12.513], [9.269, 3.171, 7.705], [0.504, 5.069, 7.622], [4.152, 6.164, 6.313], [0.719, 6.55, 5.46], [4.238, 9.224, 10.68], [3.755, 4.588, 6.543], [4.088, 4.818, 13.342], [2.544, 9.824, 8.618], [3.454, 4.271, 8.107], [9.873, 8.38, 10.017], [7.463, 6.754, 8.629], [5.735, 3.086, 12.551], [7.761, 1.596, 12.232], [3.888, 0.28, 6.623], [4.923, 3.544, 6.045], [3.239, 8.677, 9.505], [9.679, 10.195, 7.9], [1.373, 0.947, 19.323], [2.754, 2.509, 21.588], [0.028, 2.5, 21.782], [4.158, 7.75, 22.078], [2.786, 0.752, 23.539], [8.038, 0.752, 23.539], [10.116, 4.382, 18.031], [9.171, 9.172, 18.143], [0.022, 5.997, 21.787], [8.032, 4.251, 23.554], [9.39, 2.45, 18.024], [6.322, 8.559, 16.461], [3.468, 2.576, 17.797], [6.644, 7.979, 19.39], [9.405, 4.247, 22.078], [2.782, 4.249, 23.548], [0.347, 0.745, 23.598], [0.379, 4.512, 16.23], [2.745, 5.994, 21.591], [7.113, 0.224, 17.706], [7.995, 5.995, 21.592], [7.832, 6.17, 19.47], [8.005, 2.511, 21.592], [0.028, 9.495, 21.779], [6.536, 0.755, 19.939], [3.903, 7.707, 19.903], [1.496, 2.5, 23.17], [8.035, 7.748, 23.543], [2.628, 5.798, 15.258], [5.593, 7.755, 23.608], [5.219, 7.694, 18.004], [10.369, 0.469, 17.935], [10.118, 1.11, 13.86], [8.707, 4.232, 19.866], [4.158, 4.251, 22.078], [6.747, 2.503, 23.175], [5.274, 9.5, 21.786], [6.165, 2.84, 18.387], [9.187, 0.699, 19.875], [8.912, 5.932, 17.891], [9.231, 7.63, 19.984], [3.836, 4.303, 19.845], [1.236, 4.202, 19.296], [0.343, 7.748, 23.603], [4.829, 4.363, 17.892], [5.598, 0.751, 23.6], [9.41, 7.746, 22.075], [5.591, 4.251, 23.607], [7.758, 9.646, 19.521], [4.164, 0.753, 22.074], [2.783, 7.748, 23.545], [6.742, 6.0, 23.178], [5.279, 2.504, 21.785], [7.868, 2.313, 19.446], [5.271, 6.003, 21.792], [2.612, 9.512, 19.45], [2.752, 9.498, 21.59], [2.457, 6.155, 19.461], [1.586, 8.065, 13.812], [7.291, 0.135, 14.809], [1.494, 9.495, 23.17], [0.494, 7.396, 15.276], [8.004, 9.498, 21.591], [2.458, 2.581, 19.566], [0.34, 4.247, 23.604], [9.415, 0.747, 22.073], [6.745, 9.5, 23.172], [3.871, 0.871, 19.882], [1.886, 9.862, 14.684], [1.491, 5.995, 23.174], [6.183, 5.75, 18.366], [5.18, 0.928, 18.199], [4.734, 4.355, 15.947], [3.716, 6.194, 17.853], [0.147, 3.275, 14.312], [1.181, 1.316, 16.409], [5.315, 0.527, 12.859], [4.381, 0.867, 16.202], [4.233, 9.503, 18.146], [5.113, 9.951, 14.623], [1.164, 6.107, 16.16], [4.011, 6.766, 11.427], [7.788, 9.816, 16.309], [2.674, 3.121, 14.963], [2.89, 1.856, 16.175], [0.458, 0.208, 15.074], [3.728, 8.569, 13.352], [1.156, 9.327, 18.028], [0.932, 6.454, 17.942], [8.355, 1.413, 14.087], [0.055, 7.958, 18.662], [1.391, 7.832, 19.941]]}, "structure_after_r2SCAN": {"cell_angstrom": [10.5, 10.5, 29.0], "elements": "O Si O O Si O O O O O O O Si Si O O Si Si O O Si O O O O O O Si Si O Si Si O Si Si Si O Si O O O Si Si O O O O O Si Si O O Si Si O O O O O O Si O O O O Si O O O O Si O O O O Hf O O Hf O O O O O O O Hf O O O O O O Hf O O O O Hf O O O Hf Hf O O Hf Hf O O O O O O O O Hf O Hf O Hf Hf O Hf O Hf O Hf O Hf Hf O Hf O O Hf O Hf Hf O O Hf O Hf O O Gd O O O O Gd Al O Al O Al Al O O O Al Al O", "tags": "11101010001001110000010010011111101100010101111100010010000101001011001012222211221111222121212211221211112221111112122212222121211121212221121111111111111111111111", "positions_angstrom": [[2.165, 5.403, 10.132], [2.394, 6.606, 11.147], [10.295, 1.621, 10.882], [10.174, 3.996, 5.392], [6.07, 1.687, 11.98], [6.128, 1.006, 5.87], [5.734, 1.536, 10.407], [4.032, 7.667, 8.493], [0.287, 7.834, 7.708], [8.171, 8.088, 8.058], [6.093, 8.13, 12.362], [9.475, 1.37, 5.783], [5.433, 10.312, 6.764], [3.074, 4.144, 9.686], [8.666, 9.995, 11.561], [0.205, 8.866, 12.604], [9.619, 8.668, 8.458], [2.504, 10.096, 7.026], [2.319, 4.42, 5.771], [2.261, 8.677, 6.224], [0.765, 8.012, 6.164], [6.886, 7.079, 10.085], [1.303, 0.606, 6.653], [10.314, 9.224, 5.553], [8.556, 7.363, 12.09], [5.412, 8.695, 6.447], [7.575, 3.194, 5.694], [3.576, 4.716, 14.785], [4.525, 8.255, 11.943], [4.404, 4.227, 10.645], [7.035, 6.975, 11.68], [8.827, 1.001, 11.029], [10.161, 4.066, 9.965], [4.936, 7.294, 7.189], [5.129, 4.553, 12.079], [0.622, 3.058, 10.811], [6.409, 2.52, 7.996], [6.594, 1.3, 9.058], [6.242, 6.45, 7.636], [2.07, 2.886, 10.016], [8.523, 5.543, 8.616], [9.507, 8.612, 11.588], [10.264, 0.127, 6.437], [8.101, 1.177, 9.602], [0.781, 3.625, 12.279], [8.505, 3.09, 14.626], [6.45, 5.523, 12.082], [9.629, 10.612, 16.05], [9.132, 2.937, 6.101], [0.816, 5.0, 6.024], [6.099, 10.469, 8.247], [2.06, 7.956, 10.302], [6.217, 2.586, 6.371], [9.75, 4.507, 8.49], [1.665, 6.602, 12.552], [9.269, 3.171, 7.705], [0.504, 5.069, 7.622], [4.152, 6.164, 6.313], [0.719, 6.55, 5.46], [4.273, 9.236, 10.66], [3.755, 4.588, 6.543], [4.135, 4.941, 13.302], [2.544, 9.824, 8.618], [3.454, 4.271, 8.107], [9.871, 8.412, 10.026], [7.463, 6.754, 8.629], [5.712, 3.126, 12.548], [7.785, 1.669, 12.207], [3.888, 0.28, 6.623], [4.923, 3.544, 6.045], [3.252, 8.686, 9.495], [9.679, 10.195, 7.9], [1.414, 1.17, 19.214], [2.75, 2.746, 21.477], [0.024, 2.738, 21.672], [4.154, 7.987, 21.967], [2.782, 0.989, 23.428], [8.033, 0.989, 23.428], [10.141, 4.628, 17.991], [9.03, 9.324, 17.91], [0.018, 6.234, 21.676], [8.028, 4.488, 23.442], [9.43, 2.693, 17.966], [6.343, 8.737, 16.535], [3.506, 2.809, 17.715], [6.648, 8.201, 19.379], [9.4, 4.484, 21.967], [2.778, 4.486, 23.437], [0.343, 0.983, 23.486], [0.371, 4.726, 16.191], [2.741, 6.232, 21.48], [7.145, 0.498, 17.646], [7.991, 6.232, 21.482], [7.846, 6.421, 19.378], [8.0, 2.748, 21.481], [0.024, 9.732, 21.668], [6.55, 0.97, 19.87], [3.907, 7.931, 19.838], [1.491, 2.737, 23.059], [8.03, 7.985, 23.432], [2.663, 5.989, 15.209], [5.589, 7.992, 23.497], [5.218, 7.904, 18.011], [10.382, 0.72, 17.826], [10.142, 1.266, 13.792], [8.711, 4.469, 19.765], [4.154, 4.488, 21.966], [6.742, 2.74, 23.064], [5.27, 9.737, 21.675], [6.176, 3.059, 18.337], [9.202, 0.884, 19.759], [8.974, 6.217, 17.841], [9.238, 7.925, 19.888], [3.857, 4.517, 19.771], [1.262, 4.422, 19.23], [0.339, 7.986, 23.492], [4.862, 4.581, 17.832], [5.594, 0.988, 23.489], [9.406, 7.983, 21.964], [5.586, 4.488, 23.496], [7.756, 9.869, 19.422], [4.159, 0.99, 21.963], [2.778, 7.985, 23.434], [6.738, 6.237, 23.067], [5.275, 2.741, 21.674], [7.876, 2.522, 19.33], [5.267, 6.24, 21.681], [2.578, 9.744, 19.359], [2.748, 9.736, 21.479], [2.462, 6.375, 19.375], [1.633, 8.218, 13.757], [7.361, 0.176, 14.811], [1.49, 9.733, 23.059], [0.556, 7.638, 15.276], [8.0, 9.736, 21.48], [2.491, 2.801, 19.465], [0.336, 4.484, 23.493], [9.41, 0.984, 21.962], [6.74, 9.737, 23.061], [3.891, 1.12, 19.803], [1.963, 10.04, 14.608], [1.486, 6.232, 23.063], [6.206, 5.972, 18.324], [5.199, 1.145, 18.12], [4.768, 4.58, 15.909], [3.738, 6.403, 17.802], [0.055, 3.486, 14.259], [1.245, 1.501, 16.353], [5.42, 0.57, 12.887], [4.426, 1.064, 16.167], [4.208, 9.726, 18.102], [5.137, 9.994, 14.641], [1.198, 6.296, 16.094], [4.027, 6.787, 11.419], [7.9, 9.941, 16.357], [2.708, 3.32, 14.928], [2.943, 2.06, 16.107], [0.536, 0.4, 14.987], [3.752, 8.615, 13.324], [1.069, 9.549, 17.984], [0.96, 6.645, 17.872], [8.367, 1.478, 14.057], [0.016, 8.147, 18.526], [1.403, 8.051, 19.827]]}, "run_times": ["melt and quench of 2 cells with the learned potential PET-MAD, 64 runs (164 atoms): 2,095 to 5,584 s each on 4 vCPUs (AMD EPYC, Intel Xeon).", "r²SCAN relaxation in VASP, 128 runs (164 atoms): 663 to 18,390 s each on 16 vCPUs (AMD EPYC, Intel Xeon).", "HSE06 single point in VASP, 4 runs (164 atoms): 1,049 to 1,639 s each on 16 vCPUs (AMD EPYC, Intel Xeon)."]}